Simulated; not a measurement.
{"material": "amorphous Ge₄₀Te₄₃S₁₇", "nominal_atomic_percent": {"Ge": 40.0, "S": 17.0, "Te": 43.0}, "how_its_cells_were_made": "A learned potential (a NEP) cooled 6 melts of about 100 atoms (starting temperature 1200 K) at 0.7 K/ps, under 0.3 GPa, and another, PET-MAD, annealed them. VASP, in r²SCAN+rVV10 without spin, then relaxed each glass's atoms and volume at 0 K. The melts were cooled under a load, which was chosen to bring six trial glasses near their measured densities. So fast a quench leaves more disorder than a real glass has, and the composition may really crystallise or unmix.", "cells": 6, "density": {"method": "The volume that VASP's r²SCAN+rVV10 gave after the learned potential's quench.", "known_error": "It was about 4% under the measured density in 32 chalcogenide glasses and films.", "g_per_cm3": 4.88}, "thermal_conductivity": {"method": "Calculated by the harmonic theory of Allen and Feldman, in r²SCAN+rVV10 without spin, by our plane-wave PAW DFT code. That relaxed each cell's atoms again at its volume, to 0.003 eV/Å, and found its force constants by perturbation theory, at 300 eV and Γ. They were interpolated to 4×4×4 wavevectors, with the long-ranged forces of the Born charges. Those forces are left out in cells 3, 4 and 5, and the levels there are smeared by 0.05 eV. A mode's diffusivity sums its couplings to the others by the heat flux, and we gave that sum's delta function a Gaussian's standard deviation of 0.37 to 0.39 meV, which is four spacings of the lower half of the modes. The modes have Bose–Einstein statistics, and the structure is frozen at every temperature. Anharmonicity, the long free paths of sound waves, any electrons' heat and a film's interfaces are left out.", "known_error": "It usually reads low, and it failed its check on changes. For about 35 chalcogenide glasses and films at room temperature, it gave a median of about 0.75 of the measured value, and 0.6 to 1.15 for eight in ten. Most bulk selenides read about 0.7, as did Ge₂Sb₂Te₅, the best-measured film, while one laboratory's films and two Te-rich glasses mostly read high. It followed the changes among bulk Ge–Ga–Se glasses, but among like tellurides it did worse than assuming none. Other temperatures are unchecked, and many such glasses soften or crystallise below 600 K.", "numerical_tests": "In tests on about ten chalcogenide cells, another k-point moved the value at 300 K by up to 4%, and the recommended 500 eV by about 1% at most. Leaving out the Born charges' forces lowered it by 2 to 6%. VASP's force constants, with our own sum, gave 7% more in one cell. Twice the atoms moved GeSe₂'s by −1 ± 3%.", "at_300_k_w_per_m_k": 0.149, "its_standard_error_over_the_cells": 0.003, "by_cell_at_300_k_w_per_m_k": {"1": 0.142, "2": 0.141, "3": 0.145, "4": 0.149, "5": 0.153, "6": 0.163}, "thermal_diffusivity_at_300_k_mm2_per_s": 0.115, "by_temperature_w_per_m_k": {"100 K": 0.137, "150 K": 0.144, "200 K": 0.147, "250 K": 0.148, "300 K": 0.149, "400 K": 0.15, "500 K": 0.15, "600 K": 0.15}, "notes_on_the_results": {"cautions": ["Cell 5: Its response to a field was very uneven, or off by over 10% by the program's estimate, so it was run again without the field."]}}, "minimum_thermal_conductivity": {"method": "Cahill and Pohl's formula, for comparison, with the speeds of sound from Voigt's averages of VASP's r²SCAN+rVV10 elastic constants. For those a learned potential proposed how the ions follow a strain.", "known_error": "It reads high. For about 35 chalcogenides, the value at 300 K was a median 1.3 times the measured one, and 1.1 to 2.1 for eight in ten. Such cells' Young's moduli average about 14% under the measured ones, so the speeds are probably a little low.", "longitudinal_and_transverse_speeds_km_per_s": [2.51, 1.38], "at_300_k_w_per_m_k": 0.3, "at_high_temperature_w_per_m_k": 0.3}, "thermodynamics": {"method": "Our harmonic sums over the same r²SCAN+rVV10 modes of our DFT code, at constant volume.", "known_error": "They weren't checked against measurements. They leave out anharmonicity, expansion, the glass transition and the configurational entropy.", "heat_capacity_j_per_g_k": {"100 K": 0.199, "150 K": 0.234, "200 K": 0.251, "250 K": 0.26, "300 K": 0.265, "400 K": 0.271, "500 K": 0.274, "600 K": 0.275}, "vibrational_entropy_at_300_k_j_per_k_and_mole_of_atoms": 42.1, "zero_point_energy_mev_per_atom": 25.8}, "vibrations": {"method": "Our sums over the same harmonic r²SCAN+rVV10 modes and Allen–Feldman diffusivities of our DFT code, with the cells pooled. A participation ratio is 1 where all atoms share a mode's energy equally.", "known_error": "They weren't checked against measurements. In four cells of various glasses, VASP's wavenumbers agreed within about 5 cm⁻¹ (root mean square). So small a cell describes the lowest band poorly, and overstates a localised mode's participation ratio.", "columns": ["per cent of the modes", "their mean diffusivity in mm²/s", "per cent of the conductivity at 300 K", "their mean participation ratio at Γ", "per cent of the infrared intensity at Γ, by the Born charges of cells 1, 2 and 6"], "by_wavenumber_per_cm": {"0 to 50": [16.6, 0.309, 46.9, 0.4, 3.6], "50 to 100": [28.3, 0.15, 38.5, 0.41, 12.2], "100 to 150": [16.5, 0.057, 8.3, 0.24, 14.6], "150 to 200": [13.8, 0.027, 3.3, 0.15, 12.9], "200 to 250": [12.2, 0.023, 2.4, 0.1, 16.9], "250 to 300": [4.0, 0.006, 0.2, 0.04, 9.3], "300 to 350": [4.2, 0.008, 0.2, 0.03, 17.3], "350 to 400": [4.2, 0.006, 0.2, 0.03, 12.8], "400 to 450": [0.2, 0.001, 0.0, 0.02, 0.4]}}, "dielectric_response": {"method": "Perturbation theory in r²SCAN+rVV10 by our DFT code, on one shifted k-point, with the ions' part from the harmonic modes at Γ. One soft mode can dominate that part in a cell, so these are medians over cells 1, 2 and 6.", "known_error": "These weren't checked against measurements, and defect levels in a quenched cell's gap can inflate them. In 99 chalcogenide cells the electronic constant was a median 6% above that of a method in VASP, and the static one 9%. In cells 1, 2 and 6, the program warned that the k-points may be too few for this response.", "electronic_dielectric_constant": 16.6, "static_dielectric_constant": 27.9, "mean_born_charges_e": {"Ge": 2.22, "S": -2.15, "Te": -1.21}}, "run_times": ["r²SCAN+rVV10 relaxation, perturbation theory with a field and Allen–Feldman sums in our DFT code, 4 runs (100 atoms): 879 to 943 s each on 16 vCPUs (AMD EPYC).", "r²SCAN+rVV10 relaxation, perturbation theory and Allen–Feldman sums in our DFT code, 3 runs (100 atoms): 926 to 938 s each on 16 vCPUs (AMD EPYC)."]}